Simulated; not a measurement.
{"formula": "Ti6NiC4", "space_group": "Cmcm", "property": "orbital make-up of the electronic states", "method": {"name": "r²SCAN, with Löwdin's projections of the states", "program": "our DFT code", "known_error": "In our tests on 61 crystals, our DFT code and VASP agreed within 0.05 eV on a centre and 1 point on a share nine times in ten, but another choice of orbitals often changes a share by 10 to 60% of itself, and typically moves a centre by 0.1 eV, or by 0.3 for an early metal's d and 0.7 for a metal's p."}, "notes": ["Our DFT code projects the states on free atoms' orbitals, made orthogonal by Löwdin's method, and our own script averages over energy, so counts and shares are approximate.", "A shell's centre is the mean energy of the middle 80% of its filled states, over all its element's atoms, and its marks are the means around their 10% and 90% points. Its count includes its share of the bonds, so a formally empty shell has one too.", "Energies are from the Fermi level, and states are counted down to −12 eV, or −17 for Ti 3d and C 2p. A shell may have gaps between its marks, so its centre is a mean and needn't be a level. Weight in a distant band can pull a mark far out, and the centre too.", "Densities of states are of both spins, and are converged to about 5%, except beside narrow peaks and in dips. Those at the Fermi level are averaged over about 0.1 eV, so beside a steep edge they take in its tail.", "The rest of the states lies in shells that aren't named, such as most elements' outer s, or in no orbital, as between the atoms. Most metals' empty p shells aren't projected on, so their neighbours' counts and shares take in part of that weight."], "structure": {"cell": {"a": 3.078, "b": 10.214, "c": 16.184}, "sites": [["Ti", "4a", 0, 0, 0], ["Ti", "4c", 0, 0.1625, 0.25], ["Ti", "8f", 0, 0.2753, 0.5782], ["Ti", "8f", 0, 0.4601, 0.1522], ["Ni", "4c", 0, 0.8394, 0.25], ["C", "8f", 0, 0.0909, 0.1233], ["C", "8f", 0, 0.3615, 0.0404]], "relaxed_in": "r²SCAN", "starting_structure": "a calculated one from the Alexandria database"}, "values": {"filled_shells": {"Ti 3d": {"electrons_per_atom": 2.8, "centre_eV": -2.5, "lower_mark_eV": null, "upper_mark_eV": -0.5}, "Ni 3d": {"electrons_per_atom": 8.8, "centre_eV": -2.47, "lower_mark_eV": -3.3, "upper_mark_eV": -1.6}, "C 2p": {"electrons_per_atom": 3.4, "centre_eV": -3.16, "lower_mark_eV": -4.8, "upper_mark_eV": -1.7}}, "states_at_the_fermi_level_per_eV_per_atom": 0.31, "mean_states_per_eV_per_atom_in_ranges_from_the_fermi_level": {"−1.5 to 0 eV": 0.42, "−0.3 to 0 eV": 0.33, "0 to 0.3 eV": 0.36, "0 to 1.5 eV": 0.46}, "shares_at_the_fermi_level_percent": {"Ti 3d": 72, "Ni 3d": 10, "C 2p": 7, "the rest": 11}, "states_at_the_fermi_level_per_eV_per_atom_of_its_element": {"Ti 3d": 0.41, "Ni 3d": 0.34, "C 2p": 0.061}}, "ground_state": {"method": "r²SCAN", "program": "our DFT code", "energy_above_hull_meV_per_atom": 18, "magnetic_order": "none"}, "notes_on_the_results": {"notes": ["Part of Ti 3d lies far down, among the s bands, which pull its lower mark down to −6.7 eV, so that isn't given as a value.", "Within 1.5 eV of the Fermi level the density of states, per eV and atom and averaged over about 0.1 eV, is highest (0.81) at −0.60 eV. It stays above half of that from −0.97 to −0.33 eV. Within 1.5 eV of the Fermi level it is lowest (0.17) at −1.25 eV."]}, "run_times": {"this_property": ["Our DFT code, r²SCAN single point with density of states (22 atoms, 432 k-points, 1,936-point k-mesh for the density of states): 77 s on 16 vCPUs (AMD EPYC)."]}}